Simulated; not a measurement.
{"formula": "Na3ErCl6", "space_group": "P2_1/c", "property": "shifts of the vibrations at Γ with pressure", "method": {"name": "harmonic modes at Γ, from force constants by displacements in r²SCAN+rVV10, in cells with 2% less and more volume, with the shape and atoms relaxed", "program": "Our DFT code, with our own scripts for the modes and their slopes", "known_error": "In our tests on 14 insulators without moments, half of 62 measured slopes, all under 10 cm⁻¹ per GPa, were met within 0.4, and nine in ten within 1.1."}, "notes": ["A Grüneisen parameter is −d ln ν/d ln V, and a slope is that times the frequency over the bulk modulus, both at zero pressure and 0 K.", "Under 50 cm⁻¹ neither a Grüneisen parameter nor a slope counts as a value, since a small error in the forces can change them much.", "In our tests, two codes' Grüneisen parameters differed by up to 0.15 for lines above 170 cm⁻¹, and mostly by up to 0.4 for those from 90 to 150, and none under 90 was compared. For a line near 90 cm⁻¹ that pressure softens fast, they were −5.9 and −4.4.", "Polar modes are taken at their transverse frequencies.", "The cell's angles change too, so the axes' changes needn't add up to the volume's.", "Our tests of these vibrations against measurement had no crystal with a partly filled 4f shell in the core.", "The remaining notes are on the crystal's structure and ground state.", "Only estimates put some other structures of this formula higher, so one may still be lower. They rest partly on a stored DFT result in VASP's r²SCAN+rVV10, shifted by a fit to the scale of our DFT code's r²SCAN+rVV10, and partly on a structure that a learned potential relaxed, and DFT didn't.", "Er is calculated as trivalent, with its 4f electrons held in the core, so their moment and levels are left out. Its PAW file is pslibrary's, regenerated with an added f projector that was set by agreement with VASP.", "The gap in r²SCAN+rVV10 is usually too narrow, but the 4f levels that are left out, above all Pr's and Tb's, can really lie inside a wide gap, and make the real one narrower still."], "values": {"highest_mode_slope_cm-1_per_GPa": 7.2, "highest_mode_gruneisen_parameter": 0.64, "least_gruneisen_parameter_of_modes_from_50_cm-1": 0.0, "modes": [{"frequency_cm-1": 25, "symmetry": "Bu", "allowed_in": "infrared", "gruneisen_parameter": null, "slope_cm-1_per_GPa": null, "kinetic_energy_and_motion": "Cl 58%, Er 26%, Na 16%; shifts ErCl₆ groups"}, {"frequency_cm-1": 33, "symmetry": "Au", "allowed_in": "infrared", "gruneisen_parameter": null, "slope_cm-1_per_GPa": null, "kinetic_energy_and_motion": "Cl 55%, Er 36%; shifts ErCl₆ groups"}, {"frequency_cm-1": 55, "symmetry": "Ag", "allowed_in": "Raman", "gruneisen_parameter": 5.5, "slope_cm-1_per_GPa": 11.9, "kinetic_energy_and_motion": "Cl 68%, Na 32%; turns ErCl₆ groups"}, {"frequency_cm-1": 60, "symmetry": "Bg", "allowed_in": "Raman", "gruneisen_parameter": 2.7, "slope_cm-1_per_GPa": 6.5, "kinetic_energy_and_motion": "Cl 86%; turns ErCl₆ groups"}, {"frequency_cm-1": 61, "symmetry": "Au", "allowed_in": "infrared", "gruneisen_parameter": 0.4, "slope_cm-1_per_GPa": 1.1, "kinetic_energy_and_motion": "Er 53%, Cl 32%; shifts ErCl₆ groups"}, {"frequency_cm-1": 66, "symmetry": "Au", "allowed_in": "infrared", "gruneisen_parameter": 0.0, "slope_cm-1_per_GPa": 0.0, "kinetic_energy_and_motion": "Cl 54%, Er 27%, Na 20%; bends ErCl₆ groups"}, {"frequency_cm-1": 66, "symmetry": "Bu", "allowed_in": "infrared", "gruneisen_parameter": 2.3, "slope_cm-1_per_GPa": 5.9, "kinetic_energy_and_motion": "Er 37%, Cl 34%, Na 29%"}, {"frequency_cm-1": 75, "symmetry": "Ag", "allowed_in": "Raman", "gruneisen_parameter": 4.2, "slope_cm-1_per_GPa": 12.6, "kinetic_energy_and_motion": "Cl 92%; turns ErCl₆ groups"}, {"frequency_cm-1": 75, "symmetry": "Au", "allowed_in": "infrared", "gruneisen_parameter": 1.3, "slope_cm-1_per_GPa": 3.9, "kinetic_energy_and_motion": "Cl 65%, Na 24%; bends ErCl₆ groups"}, {"frequency_cm-1": 84, "symmetry": "Bu", "allowed_in": "infrared", "gruneisen_parameter": 0.5, "slope_cm-1_per_GPa": 1.7, "kinetic_energy_and_motion": "Cl 42%, Na 39%, Er 20%; bends ErCl₆ groups"}, {"frequency_cm-1": 86, "symmetry": "Bg", "allowed_in": "Raman", "gruneisen_parameter": 1.9, "slope_cm-1_per_GPa": 6.6, "kinetic_energy_and_motion": "Cl 72%, Na 28%; turns ErCl₆ groups"}, {"frequency_cm-1": 89, "symmetry": "Ag", "allowed_in": "Raman", "gruneisen_parameter": 1.4, "slope_cm-1_per_GPa": 4.9, "kinetic_energy_and_motion": "Na 67%, Cl 33%"}, {"frequency_cm-1": 91, "symmetry": "Au", "allowed_in": "infrared", "gruneisen_parameter": 2.0, "slope_cm-1_per_GPa": 7.2, "kinetic_energy_and_motion": "Na 51%, Cl 44%"}, {"frequency_cm-1": 94, "symmetry": "Bu", "allowed_in": "infrared", "gruneisen_parameter": 1.7, "slope_cm-1_per_GPa": 6.4, "kinetic_energy_and_motion": "Cl 67%, Na 29%; bends ErCl₆ groups"}, {"frequency_cm-1": 95, "symmetry": "Au", "allowed_in": "infrared", "gruneisen_parameter": 1.5, "slope_cm-1_per_GPa": 5.7, "kinetic_energy_and_motion": "Cl 55%, Na 35%; bends ErCl₆ groups"}, {"frequency_cm-1": 96, "symmetry": "Bg", "allowed_in": "Raman", "gruneisen_parameter": 1.5, "slope_cm-1_per_GPa": 5.8, "kinetic_energy_and_motion": "Cl 79%, Na 21%; turns ErCl₆ groups"}, {"frequency_cm-1": 99, "symmetry": "Bu", "allowed_in": "infrared", "gruneisen_parameter": 0.7, "slope_cm-1_per_GPa": 2.8, "kinetic_energy_and_motion": "Cl 57%, Na 27%, Er 16%; bends ErCl₆ groups"}, {"frequency_cm-1": 103, "symmetry": "Ag", "allowed_in": "Raman", "gruneisen_parameter": 1.6, "slope_cm-1_per_GPa": 6.4, "kinetic_energy_and_motion": "Cl 80%, Na 20%; turns ErCl₆ groups"}, {"frequency_cm-1": 106, "symmetry": "Bu", "allowed_in": "infrared", "gruneisen_parameter": 0.2, "slope_cm-1_per_GPa": 1.0, "kinetic_energy_and_motion": "Cl 44%, Na 30%, Er 26%; bends ErCl₆ groups"}, {"frequency_cm-1": 107, "symmetry": "Au", "allowed_in": "infrared", "gruneisen_parameter": 0.8, "slope_cm-1_per_GPa": 3.3, "kinetic_energy_and_motion": "Cl 48%, Er 27%, Na 26%; bends ErCl₆ groups"}, {"frequency_cm-1": 110, "symmetry": "Bg", "allowed_in": "Raman", "gruneisen_parameter": 1.5, "slope_cm-1_per_GPa": 6.5, "kinetic_energy_and_motion": "Cl 62%, Na 38%"}, {"frequency_cm-1": 110, "symmetry": "Au", "allowed_in": "infrared", "gruneisen_parameter": 1.4, "slope_cm-1_per_GPa": 6.3, "kinetic_energy_and_motion": "Cl 56%, Na 42%"}, {"frequency_cm-1": 118, "symmetry": "Ag", "allowed_in": "Raman", "gruneisen_parameter": 0.9, "slope_cm-1_per_GPa": 4.3, "kinetic_energy_and_motion": "Cl 59%, Na 41%"}, {"frequency_cm-1": 123, "symmetry": "Bu", "allowed_in": "infrared", "gruneisen_parameter": 0.8, "slope_cm-1_per_GPa": 3.8, "kinetic_energy_and_motion": "Cl 51%, Na 33%, Er 16%; bends ErCl₆ groups"}, {"frequency_cm-1": 127, "symmetry": "Au", "allowed_in": "infrared", "gruneisen_parameter": 1.0, "slope_cm-1_per_GPa": 5.1, "kinetic_energy_and_motion": "Cl 54%, Na 37%; bends ErCl₆ groups"}, {"frequency_cm-1": 127, "symmetry": "Bg", "allowed_in": "Raman", "gruneisen_parameter": 2.3, "slope_cm-1_per_GPa": 11.8, "kinetic_energy_and_motion": "Cl 61%, Na 39%"}, {"frequency_cm-1": 130, "symmetry": "Bu", "allowed_in": "infrared", "gruneisen_parameter": 1.7, "slope_cm-1_per_GPa": 8.8, "kinetic_energy_and_motion": "Na 50%, Cl 46%"}, {"frequency_cm-1": 138, "symmetry": "Ag", "allowed_in": "Raman", "gruneisen_parameter": 1.4, "slope_cm-1_per_GPa": 7.8, "kinetic_energy_and_motion": "Na 58%, Cl 42%"}, {"frequency_cm-1": 143, "symmetry": "Bg", "allowed_in": "Raman", "gruneisen_parameter": 1.7, "slope_cm-1_per_GPa": 9.6, "kinetic_energy_and_motion": "Na 56%, Cl 44%"}, {"frequency_cm-1": 151, "symmetry": "Ag", "allowed_in": "Raman", "gruneisen_parameter": 1.5, "slope_cm-1_per_GPa": 9.2, "kinetic_energy_and_motion": "Cl 93%; bends ErCl₆ groups"}, {"frequency_cm-1": 153, "symmetry": "Bu", "allowed_in": "infrared", "gruneisen_parameter": 2.8, "slope_cm-1_per_GPa": 17.3, "kinetic_energy_and_motion": "Na 65%, Cl 27%"}, {"frequency_cm-1": 154, "symmetry": "Au", "allowed_in": "infrared", "gruneisen_parameter": 1.9, "slope_cm-1_per_GPa": 11.7, "kinetic_energy_and_motion": "Cl 58%, Na 37%"}, {"frequency_cm-1": 156, "symmetry": "Au", "allowed_in": "infrared", "gruneisen_parameter": 3.0, "slope_cm-1_per_GPa": 18.8, "kinetic_energy_and_motion": "Na 69%, Cl 28%"}, {"frequency_cm-1": 158, "symmetry": "Bg", "allowed_in": "Raman", "gruneisen_parameter": 1.3, "slope_cm-1_per_GPa": 8.1, "kinetic_energy_and_motion": "Cl 64%, Na 36%"}, {"frequency_cm-1": 163, "symmetry": "Ag", "allowed_in": "Raman", "gruneisen_parameter": 1.5, "slope_cm-1_per_GPa": 10.0, "kinetic_energy_and_motion": "Cl 90%; bends ErCl₆ groups"}, {"frequency_cm-1": 165, "symmetry": "Bg", "allowed_in": "Raman", "gruneisen_parameter": 1.4, "slope_cm-1_per_GPa": 9.2, "kinetic_energy_and_motion": "Cl 88%; bends ErCl₆ groups"}, {"frequency_cm-1": 167, "symmetry": "Bu", "allowed_in": "infrared", "gruneisen_parameter": 1.9, "slope_cm-1_per_GPa": 12.5, "kinetic_energy_and_motion": "Cl 78%, Na 20%; bends ErCl₆ groups"}, {"frequency_cm-1": 180, "symmetry": "Ag", "allowed_in": "Raman", "gruneisen_parameter": 2.19, "slope_cm-1_per_GPa": 15.8, "kinetic_energy_and_motion": "Na 56%, Cl 44%"}, {"frequency_cm-1": 185, "symmetry": "Bu", "allowed_in": "infrared", "gruneisen_parameter": 2.16, "slope_cm-1_per_GPa": 16.0, "kinetic_energy_and_motion": "Na 65%, Cl 34%"}, {"frequency_cm-1": 186, "symmetry": "Au", "allowed_in": "infrared", "gruneisen_parameter": 1.99, "slope_cm-1_per_GPa": 14.8, "kinetic_energy_and_motion": "Na 70%, Cl 28%"}, {"frequency_cm-1": 190, "symmetry": "Bg", "allowed_in": "Raman", "gruneisen_parameter": 1.99, "slope_cm-1_per_GPa": 15.1, "kinetic_energy_and_motion": "Cl 51%, Na 49%"}, {"frequency_cm-1": 198, "symmetry": "Bu", "allowed_in": "infrared", "gruneisen_parameter": 1.69, "slope_cm-1_per_GPa": 13.3, "kinetic_energy_and_motion": "Na 71%, Cl 18%"}, {"frequency_cm-1": 201, "symmetry": "Au", "allowed_in": "infrared", "gruneisen_parameter": 1.9, "slope_cm-1_per_GPa": 15.3, "kinetic_energy_and_motion": "Na 70%, Cl 21%"}, {"frequency_cm-1": 212, "symmetry": "Bu", "allowed_in": "infrared", "gruneisen_parameter": 1.53, "slope_cm-1_per_GPa": 13.0, "kinetic_energy_and_motion": "Na 75%, Cl 17%"}, {"frequency_cm-1": 216, "symmetry": "Au", "allowed_in": "infrared", "gruneisen_parameter": 1.39, "slope_cm-1_per_GPa": 12.0, "kinetic_energy_and_motion": "Na 63%, Cl 28%"}, {"frequency_cm-1": 224, "symmetry": "Ag", "allowed_in": "Raman", "gruneisen_parameter": 0.96, "slope_cm-1_per_GPa": 8.6, "kinetic_energy_and_motion": "Cl 100%; stretches Er–Cl antisymmetrically"}, {"frequency_cm-1": 233, "symmetry": "Bu", "allowed_in": "infrared", "gruneisen_parameter": 1.11, "slope_cm-1_per_GPa": 10.3, "kinetic_energy_and_motion": "Cl 77%, Er 17%; stretches Er–Cl antisymmetrically"}, {"frequency_cm-1": 234, "symmetry": "Ag", "allowed_in": "Raman", "gruneisen_parameter": 0.94, "slope_cm-1_per_GPa": 8.7, "kinetic_energy_and_motion": "Cl 99%; stretches Er–Cl antisymmetrically"}, {"frequency_cm-1": 236, "symmetry": "Bg", "allowed_in": "Raman", "gruneisen_parameter": 0.97, "slope_cm-1_per_GPa": 9.1, "kinetic_energy_and_motion": "Cl 100%; stretches Er–Cl antisymmetrically"}, {"frequency_cm-1": 241, "symmetry": "Au", "allowed_in": "infrared", "gruneisen_parameter": 1.11, "slope_cm-1_per_GPa": 10.7, "kinetic_energy_and_motion": "Cl 76%, Er 18%; stretches Er–Cl antisymmetrically"}, {"frequency_cm-1": 244, "symmetry": "Bu", "allowed_in": "infrared", "gruneisen_parameter": 1.15, "slope_cm-1_per_GPa": 11.3, "kinetic_energy_and_motion": "Cl 79%, Er 17%; stretches Er–Cl antisymmetrically"}, {"frequency_cm-1": 245, "symmetry": "Au", "allowed_in": "infrared", "gruneisen_parameter": 0.96, "slope_cm-1_per_GPa": 9.4, "kinetic_energy_and_motion": "Cl 74%, Er 20%; stretches Er–Cl antisymmetrically"}, {"frequency_cm-1": 247, "symmetry": "Bg", "allowed_in": "Raman", "gruneisen_parameter": 0.77, "slope_cm-1_per_GPa": 7.6, "kinetic_energy_and_motion": "Cl 95%; stretches Er–Cl antisymmetrically"}, {"frequency_cm-1": 261, "symmetry": "Bu", "allowed_in": "infrared", "gruneisen_parameter": 0.9, "slope_cm-1_per_GPa": 9.3, "kinetic_energy_and_motion": "Cl 76%; stretches Er–Cl antisymmetrically"}, {"frequency_cm-1": 262, "symmetry": "Au", "allowed_in": "infrared", "gruneisen_parameter": 0.84, "slope_cm-1_per_GPa": 8.8, "kinetic_energy_and_motion": "Cl 78%, Er 16%; stretches Er–Cl antisymmetrically"}, {"frequency_cm-1": 281, "symmetry": "Bg", "allowed_in": "Raman", "gruneisen_parameter": 0.62, "slope_cm-1_per_GPa": 6.9, "kinetic_energy_and_motion": "Cl 99%; stretches Er–Cl symmetrically"}, {"frequency_cm-1": 281, "symmetry": "Ag", "allowed_in": "Raman", "gruneisen_parameter": 0.64, "slope_cm-1_per_GPa": 7.2, "kinetic_energy_and_motion": "Cl 100%; stretches Er–Cl symmetrically"}], "bulk_modulus_GPa": 25, "percent_change_of_axes_for_1_percent_of_volume": {"a": 0.44, "b": 0.19, "c": 0.43}}, "structure": {"cell": {"a": 6.677, "b": 7.204, "c": 11.895, "beta": 123}, "sites": [["Na", "2a", 0, 0, 0], ["Na", "4e", 0.2083, 0.0887, 0.7428], ["Er", "2d", 0.5, 0, 0.5], ["Cl", "4e", 0.114, 0.1796, 0.4317], ["Cl", "4e", 0.254, 0.6934, 0.4217], ["Cl", "4e", 0.4051, 0.0604, 0.2589]], "relaxed_in": "r²SCAN+rVV10", "starting_structure": "a measured one from the Crystallography Open Database"}, "ground_state": {"method": "r²SCAN+rVV10", "program": "our DFT code", "energy_above_hull_meV_per_atom": 0, "magnetic_order_without_4f_moments": "none"}, "notes_on_the_results": {"notes": ["A separate calculation of its harmonic spectrum, by frozen waves, found no imaginary mode at its own wavevectors."]}, "run_times": {"this_property": ["Our DFT code, r²SCAN+rVV10 relaxation in a fixed cell, 9 runs (20 atoms, 90 k-points): from 15 s (1 step) to 34 s (4 steps) on 16 vCPUs (AMD EPYC), summing to 3.6 min.", "Our DFT code, r²SCAN+rVV10 finite-difference Γ-point phonons with their ground state, 3 runs (20 atoms, 24 k-points): 83 to 91 min each on 16 vCPUs (Intel Xeon), summing to 4.3 h.", "Together these used 70 vCPU-hours."]}}